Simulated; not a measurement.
{"formula": "SrLaAgZn", "space_group": "P4mm", "property": "electric field gradients and quadrupole couplings", "method": {"name": "r²SCAN", "program": "dft", "known_error": "In our tests on 74 crystals, 83 quadrupole couplings of various elements lay typically 10% from the measured ones, and within 25% four times in five, though small ones can be far off."}, "notes": ["The gradients are for atoms at rest. Vzz is the tensor's principal value of largest size. A coupling is the size of eQVzz/h, for the isotope's tabulated quadrupole moment Q (Stone, IAEA, INDC(NDS)-0833, 2021)."], "caution": "Some of these results are doubtful; see the notes after them.", "values": {"sites": {"Sr": {"Vzz_1e21_V_per_m2": -1.71, "asymmetry": 0.0, "isotope": "87Sr", "quadrupole_coupling_size_MHz": 12.6, "highest_NQR_line_MHz": 2.1}, "La": {"Vzz_1e21_V_per_m2": 1.47, "asymmetry": 0.0, "Vzz_axis": "along c", "isotope": "139La", "quadrupole_coupling_size_MHz": 7.32, "highest_NQR_line_MHz": 1.57}, "Ag": {"Vzz_1e21_V_per_m2": -3.72, "asymmetry": 0.0}, "Zn": {"Vzz_1e21_V_per_m2": 0.38, "asymmetry": 0.0, "isotope": "67Zn", "quadrupole_coupling_size_MHz": 1.11, "highest_NQR_line_MHz": 0.332}}}, "structure": {"cell": {"a": 3.843, "c": 7.688}, "sites": [["Sr", "1a", 0, 0, 0], ["La", "1a", 0, 0, 0.4911], ["Ag", "1b", 0.5, 0.5, 0.7233], ["Zn", "1b", 0.5, 0.5, 0.273]], "relaxed_in": "r²SCAN", "starting_structure": "a calculated one from the Alexandria database"}, "ground_state": {"method": "r²SCAN", "program": "dft", "energy_above_hull_meV_per_atom": 51, "magnetic_order": "none"}, "notes_on_the_results": {"notes": ["At Sr, Ag and Zn, a coarser mesh of k-points may change the gradient by up to a quarter, or by 0.04 × 10²¹ V/m² where it is small."]}, "run_times": {"this_property": ["r²SCAN single point with electric field gradients (4 atoms, 8,820 k-points): 19 s on 16 vCPUs (AMD EPYC).", "r²SCAN single point with electric field gradients (4 atoms, 3,388 k-points): 42 s on 4 vCPUs (AMD EPYC).", "Together these used 7.9 vCPU-minutes."]}}